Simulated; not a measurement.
{"material": "Hf0.5Zr0.5O2 with Ti on 6.25% of the cation sites, stress-free", "series": ["Hf0.5Zr0.5O2 with 2 X on cation sites, in a cell of 32 formula units, stress-free: the element X changes", "Hf0.5Zr0.5O2 with n Ti on cation sites, in a cell of 32 formula units, stress-free: the number n changes", "Fluorite oxides with 2 Ti on cation sites, in a cell of 32 formula units, stress-free: the host changes"], "method": "Plane-wave PAW DFT in our DFT code, with static nuclei, in a neutral periodic cell of 32 formula units, Hf15Zr15Ti2O64. Structures were searched with the learned potential PET-MAD, which also proposed the steps, and relaxed on r²SCAN+rVV10's forces at the k-point (¼, ¼, ¼). Values in r²SCAN, PBEsol and LDA are each relaxed again in that functional, on its own lattice, and HSE06's are single points on the r²SCAN+rVV10 structures. Energies, gaps and charges are taken on four k-points that include Γ, after a search for lower electronic states, which also tries spin in the main method, and in the others if the gap is narrow. A gap is between the last filled and the first empty level there, a defect's included. The smooth cutoff is centred at 570 eV, or 510 eV in HSE06. The cell's edges are free and its angles held, but for the monoclinic phase's own. The polar phase's long axis is a, its polar and spacer layers alternate along b, and its polar axis is c. Space groups are those of the pure oxides. Each phase was tested for a plateau by relaxing its atoms further, towards 0.001 eV/Å, and then its cell if they moved, and any fall of over 0.5 meV per formula unit was kept. The cations are in one fixed quasi-random arrangement. Coordinations are Hoppe's effective ones, with their weighted bond lengths. The search for the tetragonal phase leans against forms in which Hf and Zr lose their eighth bond, and of two searches for a sevenfold phase, one that keeps it whole is preferred to one that half collapses. Two cells' levels are lined up by the mean electrostatic potential at their O atoms. There is no vibrational, surface or interface energy.", "known_errors": ["The checks against measurements give mean differences, for r²SCAN+rVV10 unless another method is named. Our marks were set beforehand. A value's is in brackets, and changes between compositions or stresses have to be within 50% of their size, with 80% going the right way.", "The polar phase's lattice constants, against measured ones of HfO2 with Ce, Y or Zr and of ZrO2: 0.6% off on 16 values (mark 1%). This met our marks.", "The HSE06 gap, against a film of Hf0.5Zr0.5O2: 6% too high on 1 value (mark 10%). This met our marks.", "The tetragonal phase's energy over the monoclinic's at 0 K, against the heats of that change in hot HfO2 and ZrO2: 28% too high on 2 values (mark 30%); the change is 98% off. This missed our marks.", "Whether the dopants with which one lab found a high remanent polarisation (Y, La, Sr, Ba, Nd, Sm and Er) favour polar over monoclinic HfO2, at 6.25%, more than those with a low one (Al, Ga, In, Mg, Co and Ni): 42 of 42 pairs go the right way. This met our marks. The order within either group wasn't tested.", "Which way HfO2's phases move with more Y, Sr, Ba, Mg or Ce, against experiment: 5 of 6 go the right way. This met our marks. The wrong one is Mg's.", "Other dopants weren't checked, nor the effects of vacancies or strain.", "VASP's r²SCAN+rVV10 differs by 6% on 23 energies (of 36 meV per formula unit on average).", "In undoped crystals, on 33 energies (of 47 meV per formula unit on average), the differences from the RPA are 6% for r²SCAN+rVV10, 33% for r²SCAN, 13% for PBEsol, 35% for LDA and 50% for HSE06.", "A doped cell's stress-free phases are searched twice, the second time harder. So a lower form may remain.", "Another quasi-random arrangement of the dopants changed 84 energies between phases by 24% on average, and 28 meV per formula unit at most."], "doubts": ["Some of these results are doubtful; see the notes after them."], "energy_over_the_polar_phase_meV_per_formula_unit": {"monoclinic (P2₁/c)": {"r²SCAN+rVV10": -42.2, "r²SCAN": -58.4, "PBEsol": -60.0, "LDA": -48.1, "HSE06": -68.9, "methods_agree_on_the_sign": "yes"}, "antipolar orthorhombic (Pbca)": {"r²SCAN+rVV10": -13.9, "r²SCAN": -8.9, "PBEsol": -11.5, "LDA": -14.1, "HSE06": -6.0, "methods_agree_on_the_sign": "yes"}, "tetragonal (P4₂/nmc)": {"r²SCAN+rVV10": 41.5, "r²SCAN": 39.3, "PBEsol": 40.2, "LDA": 34.5, "HSE06": 37.4, "methods_agree_on_the_sign": "yes"}, "non-polar orthorhombic (Pbcn)": {"r²SCAN+rVV10": 64.0, "r²SCAN": 25.0, "PBEsol": 64.0, "HSE06": -1.7, "methods_agree_on_the_sign": "too close to tell among these, but there is no value in LDA"}}, "lowest_of_these": {"r²SCAN+rVV10": "monoclinic", "r²SCAN": "monoclinic", "PBEsol": "monoclinic", "LDA": "monoclinic", "HSE06": "monoclinic"}, "r²SCAN+rVV10_over_the_polar_phase_in_two_other_quasi_random_arrangements_searched_once_meV_per_formula_unit": [{"monoclinic": -42.6, "antipolar": -15.4, "tetragonal": 48.2, "Pbcn": 65.9}, {"monoclinic": -43.0, "antipolar": -14.9, "tetragonal": 39.1, "Pbcn": 65.7}], "changes": {"from": "Hf0.5Zr0.5O2, stress-free", "the monoclinic (P2₁/c) phase's energy over the polar phase's, in meV per formula unit": {"r²SCAN+rVV10": -3.3, "r²SCAN": -2.7, "PBEsol": -3.6, "LDA": -3.9, "HSE06": -3.3, "methods_agree_on_the_sign": "yes"}, "the antipolar orthorhombic (Pbca) phase's energy over the polar phase's, in meV per formula unit": {"r²SCAN+rVV10": 2.9, "r²SCAN": 4.1, "PBEsol": 2.5, "LDA": 1.8, "HSE06": 4.5, "methods_agree_on_the_sign": "too close to tell"}, "the tetragonal (P4₂/nmc) phase's energy over the polar phase's, in meV per formula unit": {"r²SCAN+rVV10": -12.4, "r²SCAN": -17.1, "PBEsol": -10.3, "LDA": -4.7, "HSE06": -16.8, "methods_agree_on_the_sign": "yes"}, "the non-polar orthorhombic (Pbcn) phase's energy over the polar phase's, in meV per formula unit": {"r²SCAN+rVV10": -24.3, "r²SCAN": -21.5, "PBEsol": -21.5, "HSE06": -21.2, "methods_agree_on_the_sign": "yes among these, but there is no value in LDA"}, "the polar phase's gap, in eV": {"r²SCAN+rVV10": -1.18, "r²SCAN": -1.18, "PBEsol": -1.01, "LDA": -1.01, "HSE06": -1.04, "methods_agree_on_the_sign": "yes"}, "the polar phase's last filled and first empty levels, in eV": {"HSE06": [0.02, -1.02]}}, "phases": {"polar orthorhombic (Pca2₁)": {"search": "PET-MAD relaxed 51 starts, of which 51 kept this phase, and r²SCAN+rVV10 refined 2.", "r²SCAN+rVV10": {"a_b_c_A": [5.243, 5.019, 5.049], "volume_per_cation_site_A3": 33.21, "by_element": {"Ti": {"coordination": 5.9, "bond_A": 2.015, "bader_charge_e": 2.36}, "Hf": {"coordination": 6.8, "bond_A": 2.13, "bader_charge_e": 2.73}, "Zr": {"coordination": 6.7, "bond_A": 2.143, "bader_charge_e": 2.69}, "O": {"coordination": 3.4, "bond_A": 2.126, "bader_charge_e": -1.34}}, "mean_anion_shifts_from_fluorite_A": {"tetragonal_along_a": 0.36, "polar_along_c": 0.283, "antipolar_along_c": 0.282}, "rms_shift_from_the_pure_phase_A": 0.05}, "r²SCAN": {"a_b_c_A": [5.265, 5.031, 5.066]}, "PBEsol": {"a_b_c_A": [5.234, 5.014, 5.042]}, "LDA": {"a_b_c_A": [5.185, 4.976, 4.999]}, "gap_eV": {"r²SCAN+rVV10": 3.4, "r²SCAN": 3.4, "PBEsol": 3.02, "LDA": 3.04, "HSE06": 4.68}}, "monoclinic (P2₁/c)": {"search": "PET-MAD relaxed 51 starts, of which 51 kept this phase, and r²SCAN+rVV10 refined 2.", "r²SCAN+rVV10": {"a_b_c_A": [5.266, 5.091, 5.188], "angles_deg": [90.0, 90.0, 99.2], "volume_per_cation_site_A3": 34.32, "by_element": {"Ti": {"coordination": 5.8, "bond_A": 2.011, "bader_charge_e": 2.35}, "Hf": {"coordination": 6.8, "bond_A": 2.127, "bader_charge_e": 2.72}, "Zr": {"coordination": 6.7, "bond_A": 2.137, "bader_charge_e": 2.68}, "O": {"coordination": 3.4, "bond_A": 2.124, "bader_charge_e": -1.34}}}, "r²SCAN": {"a_b_c_A": [5.303, 5.115, 5.183], "angles_deg": [90.0, 90.0, 99.4]}, "PBEsol": {"a_b_c_A": [5.272, 5.093, 5.176], "angles_deg": [90.0, 90.0, 99.6]}, "LDA": {"a_b_c_A": [5.215, 5.048, 5.143], "angles_deg": [90.0, 90.0, 99.6]}, "gap_eV": {"r²SCAN+rVV10": 3.39, "r²SCAN": 3.37, "PBEsol": 2.99, "LDA": 3.01, "HSE06": 4.64}, "last_filled_and_first_empty_levels'_shifts_from_the_polar_phase_eV": {"HSE06": [0.03, -0.01]}}, "antipolar orthorhombic (Pbca)": {"search": "PET-MAD relaxed 51 starts, of which 51 kept this phase, and r²SCAN+rVV10 refined 2.", "r²SCAN+rVV10": {"a_b_c_A": [5.223, 4.992, 5.051], "volume_per_cation_site_A3": 32.92, "by_element": {"Ti": {"coordination": 6.4, "bond_A": 2.043, "bader_charge_e": 2.36}, "Hf": {"coordination": 6.9, "bond_A": 2.133, "bader_charge_e": 2.73}, "Zr": {"coordination": 6.8, "bond_A": 2.145, "bader_charge_e": 2.69}, "O": {"coordination": 3.4, "bond_A": 2.129, "bader_charge_e": -1.34}}}, "r²SCAN": {"a_b_c_A": [5.232, 5.006, 5.065]}, "PBEsol": {"a_b_c_A": [5.216, 4.987, 5.044]}, "LDA": {"a_b_c_A": [5.177, 4.947, 5.0]}, "gap_eV": {"r²SCAN+rVV10": 3.41, "r²SCAN": 3.38, "PBEsol": 3.02, "LDA": 3.07, "HSE06": 4.67}, "last_filled_and_first_empty_levels'_shifts_from_the_polar_phase_eV": {"HSE06": [-0.11, -0.12]}}, "tetragonal (P4₂/nmc)": {"search": "PET-MAD relaxed 51 starts, of which 50 kept this phase, and r²SCAN+rVV10 refined 5.", "r²SCAN+rVV10": {"a_b_c_A": [5.2, 5.057, 5.056], "volume_per_cation_site_A3": 33.24, "by_element": {"Ti": {"coordination": 4.3, "bond_A": 1.893, "bader_charge_e": 2.33}, "Hf": {"coordination": 6.4, "bond_A": 2.126, "bader_charge_e": 2.74}, "Zr": {"coordination": 6.6, "bond_A": 2.148, "bader_charge_e": 2.7}, "O": {"coordination": 3.1, "bond_A": 2.118, "bader_charge_e": -1.35}}, "rms_shift_from_the_pure_phase_A": 0.16, "share_of_Hf_and_Zr_with_eight_bonds_of_those_that_vacancies_allow": 0.9}, "r²SCAN": {"a_b_c_A": [5.248, 5.074, 5.084]}, "PBEsol": {"a_b_c_A": [5.186, 5.052, 5.05]}, "LDA": {"a_b_c_A": [5.105, 5.006, 5.01]}, "gap_eV": {"r²SCAN+rVV10": 3.84, "r²SCAN": 3.79, "PBEsol": 3.42, "LDA": 3.36, "HSE06": 5.15}, "last_filled_and_first_empty_levels'_shifts_from_the_polar_phase_eV": {"HSE06": [-0.15, 0.32]}}, "non-polar orthorhombic (Pbcn)": {"search": "PET-MAD relaxed 51 starts, of which 51 kept this phase, and r²SCAN+rVV10 refined 2.", "r²SCAN+rVV10": {"a_b_c_A": [5.664, 4.933, 5.178], "volume_per_cation_site_A3": 36.18, "by_element": {"Ti": {"coordination": 5.6, "bond_A": 1.967, "bader_charge_e": 2.38}, "Hf": {"coordination": 5.8, "bond_A": 2.079, "bader_charge_e": 2.74}, "Zr": {"coordination": 5.8, "bond_A": 2.095, "bader_charge_e": 2.7}, "O": {"coordination": 2.9, "bond_A": 2.077, "bader_charge_e": -1.35}}}, "r²SCAN": {"a_b_c_A": [5.712, 4.925, 5.204]}, "PBEsol": {"a_b_c_A": [5.674, 4.924, 5.175]}, "gap_eV": {"r²SCAN+rVV10": 3.97, "r²SCAN": 3.97, "PBEsol": 3.58, "HSE06": 5.28}, "last_filled_and_first_empty_levels'_shifts_from_the_polar_phase_eV": {"HSE06": [-0.4, 0.2]}}}, "r²SCAN+rVV10_structure_of_the_polar_phase": {"cell_A": [[10.486, 0.0, 0.0], [0.0, 10.037, 0.0], [0.0, 0.0, 10.098]], "fractional_positions": {"Ti": "0.0202 0.0034 0.0018; 0.2303 0.5039 0.2538", "Hf": "0.0165 0.0097 0.4998; 0.9830 0.2392 0.7509; 0.0158 0.5082 0.4989; 0.9868 0.7418 0.2515; 0.2656 0.2424 0.5002; 0.2646 0.7382 0.4955; 0.4851 0.2452 0.2530; 0.4833 0.2427 0.7501; 0.5161 0.5102 0.9994; 0.5157 0.5084 0.4992; 0.4830 0.7388 0.2488; 0.7335 0.0112 0.7500; 0.7677 0.2396 0.9979; 0.7666 0.2412 0.4993; 0.7657 0.7453 0.0026", "Zr": "0.9859 0.2394 0.2471; 0.0170 0.5093 0.0027; 0.9844 0.7435 0.7494; 0.2340 0.0094 0.2488; 0.2326 0.0077 0.7523; 0.2630 0.2433 0.0004; 0.2333 0.5090 0.7481; 0.2661 0.7397 0.0022; 0.5145 0.0103 0.0010; 0.5144 0.0088 0.4991; 0.4834 0.7418 0.7480; 0.7356 0.0086 0.2476; 0.7357 0.5080 0.2495; 0.7350 0.5090 0.7513; 0.7654 0.7425 0.4997", "O": "0.1344 0.1452 0.1265; 0.1171 0.1456 0.3775; 0.1331 0.1464 0.6273; 0.1089 0.1397 0.8807; 0.0703 0.4125 0.1851; 0.1854 0.4126 0.4255; 0.0656 0.4092 0.6777; 0.1823 0.4100 0.9279; 0.1407 0.6387 0.1326; 0.1161 0.6436 0.3759; 0.1324 0.6461 0.6249; 0.1154 0.6478 0.8786; 0.0646 0.9106 0.1728; 0.1816 0.9086 0.4279; 0.0646 0.9121 0.6789; 0.1800 0.9139 0.9368; 0.3848 0.1147 0.1272; 0.3656 0.1070 0.3756; 0.3827 0.1069 0.6258; 0.3637 0.1091 0.8760; 0.3131 0.3539 0.1882; 0.4349 0.3379 0.4346; 0.3156 0.3402 0.6800; 0.4331 0.3416 0.9315; 0.3870 0.6083 0.1222; 0.3612 0.6004 0.3680; 0.3822 0.6056 0.6203; 0.3667 0.6053 0.8733; 0.3181 0.8424 0.1804; 0.4327 0.8363 0.4306; 0.3130 0.8392 0.6786; 0.4308 0.8431 0.9282; 0.6356 0.1470 0.1252; 0.6167 0.1470 0.3744; 0.6330 0.1470 0.6251; 0.6149 0.1461 0.8748; 0.5658 0.4117 0.1811; 0.6834 0.4105 0.4313; 0.5645 0.4122 0.6816; 0.6845 0.4110 0.9324; 0.6357 0.6457 0.1248; 0.6145 0.6443 0.3747; 0.6330 0.6443 0.6246; 0.6159 0.6472 0.8765; 0.5653 0.9104 0.1812; 0.6839 0.9125 0.4321; 0.5652 0.9124 0.6815; 0.6840 0.9124 0.9317; 0.8895 0.1010 0.1174; 0.8676 0.1058 0.3729; 0.8827 0.1050 0.6229; 0.8636 0.1088 0.8714; 0.8187 0.3387 0.1779; 0.9330 0.3403 0.4302; 0.8157 0.3389 0.6803; 0.9334 0.3432 0.9285; 0.8869 0.6086 0.1264; 0.8675 0.6060 0.3757; 0.8845 0.6055 0.6255; 0.8659 0.6142 0.8776; 0.8152 0.8367 0.1851; 0.9347 0.8411 0.4302; 0.8153 0.8406 0.6836; 0.9363 0.8547 0.9371"}}, "notes_on_the_results": {"doubts": ["Of the Hf and Zr that could have eight bonds in the tetragonal cell, fewer keep them in r²SCAN (50%) than in r²SCAN+rVV10 (90%). So that cell has distorted there, and part of the difference between the functionals is one of structure.", "In LDA, the Pbcn phase relaxed to a structure nearer to the tetragonal phase. It ended 0.11 Å rms from the pure tetragonal phase, with 0 atoms over 0.7 Å from its sites, and 6% of the way to the monoclinic phase."]}, "run_times": ["one phase's search with PET-MAD, and its r²SCAN+rVV10 relaxations in our DFT code, 15 runs (96 atoms): 172 to 423 s each on 4 vCPUs (AMD EPYC).", "one phase's search with PET-MAD, and its r²SCAN+rVV10 relaxations in our DFT code, 5 runs (96 atoms): 161 to 458 s each on 8 vCPUs (AMD EPYC).", "tighter r²SCAN+rVV10 relaxations of the phases in our DFT code, 15 runs (96 atoms): 64 to 249 s each on 8 vCPUs (Intel Xeon).", "r²SCAN+rVV10 single points in our DFT code, with a search for lower electronic states and Bader charges (96 atoms): 1,369 s on 8 vCPUs (AMD EPYC).", "the phases, bands and saddle relaxed again in r²SCAN, in our DFT code, with steps from PET-MAD (96 atoms): 2,472 s on 4 vCPUs (AMD EPYC).", "tighter r²SCAN relaxations of the phases in our DFT code (96 atoms): 598 s on 8 vCPUs (Intel Xeon).", "r²SCAN single points in our DFT code, with a search for lower electronic states (96 atoms): 545 s on 8 vCPUs (AMD EPYC).", "the phases, bands and saddle relaxed again in PBEsol, in our DFT code, with steps from PET-MAD (96 atoms): 1,971 s on 4 vCPUs (AMD EPYC).", "tighter PBEsol relaxations of the phases in our DFT code (96 atoms): 645 s on 8 vCPUs (Intel Xeon).", "PBEsol single points in our DFT code, with a search for lower electronic states (96 atoms): 136 s on 8 vCPUs (AMD EPYC).", "the phases, bands and saddle relaxed again in LDA, in our DFT code, with steps from PET-MAD (96 atoms): 3,052 s on 4 vCPUs (AMD EPYC).", "tighter LDA relaxations of the phases in our DFT code (96 atoms): 206 s on 8 vCPUs (Intel Xeon).", "LDA single points in our DFT code, with a search for lower electronic states (96 atoms): 102 s on 8 vCPUs (AMD EPYC).", "HSE06 single points in our DFT code, with a search for lower electronic states, 2 runs (96 atoms): 78 to 84 s each on one H100.", "r²SCAN+rVV10 single points in our DFT code, with a search for lower electronic states, 2 runs (96 atoms): 197 to 201 s each on 8 vCPUs (AMD EPYC).", "r²SCAN+rVV10 single points in our DFT code, with a search for lower electronic states (96 atoms): 123 s on 16 vCPUs (Intel Xeon)."]}